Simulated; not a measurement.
{"formula": "Ta3N5", "space_group": "Cmcm", "property": "point defect", "of": {"defect": "Cl on N's site", "site": ["N", "8f", 0, 0.047, 0.1188]}, "method": {"name": "HSE06 supercell at one k-point, with the atoms relaxed from where r²SCAN left them after a search in PBEsol, and corrected for its size, with r²SCAN's changes of energy in a larger supercell of 160 atoms", "program": "VASP 6.6.1, with our DFT code for the band gap and the permittivities, and pydefect 0.10.1 for the correction", "known_error": "This sort of defect wasn't checked systematically, but donors' levels deeper than 0.1 eV were 0.3 eV from measured ones on average, and anion vacancies' 0.5 eV; those tests had no larger supercell and no relaxation in the hybrid. This method failed a later check on impurities of many sorts, though it would have passed without the cases in Ge. It missed 11 of 52 measured levels, and we allowed at most a fifth. With each missed one put at a band edge, it was off by 17% of the gap on average, and a guess of mid-gap by 24%. That leaves out 54 more, which it hadn't settled or hadn't been run for. Of the 33 in hosts other than Ge it missed 2, and was off by 9%, against that guess's 24%."}, "notes": ["Only the nearest neighbours are listed, so longer bonds may be left out. An element's sites are numbered in the order in which the structure lists them.", "A shallow level's depth isn't the hybrid's own, since the model takes its mass and permittivity from the study in r²SCAN.", "The remaining notes are on the crystal's structure and ground state.", "The gap in r²SCAN is typically 20 to 30% too narrow, by our tests."], "caution": "Some of these results are doubtful; see the notes after them.", "values": {"host_band_gap_eV": 2.24, "stable_charges": [2, 1, 0], "further_charges_may_be_stable": true, "transition_levels": [{"charges": "+2/+1", "above_valence_band_eV": 2.22, "below_conduction_band_eV": 0.01, "kind": "shallow donor"}, {"charges": "+1/0", "above_valence_band_eV": 2.24, "below_conduction_band_eV": 0.0, "kind": "shallow donor"}]}, "structure": {"cell": {"a": 3.873, "b": 10.26, "c": 10.296}, "sites": [["Ta", "4c", 0, 0.1968, 0.25], ["Ta", "8f", 0, 0.1334, 0.56], ["N", "4c", 0, 0.7631, 0.25], ["N", "8f", 0, 0.047, 0.1188], ["N", "8f", 0, 0.3079, 0.0741]], "relaxed_in": "r²SCAN", "starting_structure": "a measured one from the Crystallography Open Database"}, "ground_state": {"method": "r²SCAN", "program": "our DFT code", "energy_above_hull_meV_per_atom": 0, "magnetic_order": "none"}, "notes_on_the_results": {"notes": ["Charges from +2 to 0 were calculated, in a supercell of 80 atoms whose images lie 10.3 Å apart. There, at one mean-value k-point, away from Γ, VASP relaxed 38 defect structures with PBEsol, and then, with r²SCAN, the best at each charge that the defect held. A relaxation stops, often at its first step in the second functional, once it is predicted to gain under 4 meV more in the first or 8 meV in the second, and that gain is counted. One that runs out of steps may have up to 50 meV left. The size correction (after Kumagai and Oba) uses a static permittivity of 33 to 56 by axis. Each of three sites of N had its own search through the charges. The numbers here are for the site N2, on which the defect costs least in r²SCAN, to within 0.05 eV, at a charge of +2.", "VASP then relaxed the perfect cell and two of the defect's structures in HSE06, on the same lattice. The perfect cell's atoms moved by up to 0.01 Å, which gained 0.02 eV, and the defect's structures were given the same moves beforehand. The valence-band top is the perfect cell's highest level, moved by r²SCAN's step from its k-point to the true top, and the gap of 2.2 eV is HSE06's by our DFT code. These values leave out spin–orbit coupling, which hardly changes the ground state's gap.", "With r²SCAN, VASP also relaxed the states that are stable or nearly so in a larger supercell, of 160 atoms whose images lie 12.9 Å apart, and corrected them likewise. That changed their energies by −0.07 eV at +2. HSE06 wasn't run in that cell, and its energies at those charges are given the same changes.", "As the Fermi level rises through the gap, the defect's charge goes from +2 to +1, then 0. (+2/+1) is shallow: no deeper state of its electron was found, and a hydrogen-like model with a calculated band mass of 0.46 free-electron masses binds it by roughly 0.014 eV. (+1/0) is shallow: no deeper state of its electron was found, and a hydrogen-like model with a calculated band mass of 0.46 free-electron masses binds it by under 0.01 eV. No negative state was found to be stable in the gap.", "Counting from the valence-band top, the study from r²SCAN's energies, in the same gap, has (+2/+1) shallow, about 0.014 eV from the conduction-band bottom by a hydrogen-like model; (+1/0) shallow, under 0.01 eV from the conduction-band bottom by a hydrogen-like model.", "At a charge of +2, it has 3 Ta at 2.45 to 2.61 Å and 6 N at 2.74 to 2.95 Å, where N had 3 Ta at 1.95 to 2.05 Å and 3 N at 2.62 to 2.71 Å, and lies 0.9 Å off the site.", "In HSE06 some of the charge is in a band at a charge of +1, so that state is left out.", "The defect's own relaxation in HSE06 gained 0.01 eV at +2.", "No run was made at a negative charge, since the search stops where PBEsol shows no level of the defect's own for more electrons, so such a state isn't ruled out.", "The levels on the other sites are only for information, and are from r²SCAN's energies in the first supercell, counted from HSE06's valence-band top. On N3 it costs 0.93 eV more in mid-gap, and has (+2/0) at 1.90 eV. On N1 it costs 1.11 eV more in mid-gap, and has (+2/+1) shallow, about 0.014 eV from the conduction-band bottom by a hydrogen-like model; (+1/0) shallow, under 0.01 eV from the conduction-band bottom by a hydrogen-like model.", "These further numbers aren't settled. A state at a charge of +1 isn't counted, since some of the charge is in a band. If it is counted, then by HSE06's own states, at +2 and +1, (+2/+1) lies 0.27 eV inside the conduction band. The energy of so spread an electron depends on the cell. At its one k-point, the perfect crystal's lowest empty level lies 0.55 eV above the conduction-band bottom, and the electron gains up to 0.13 eV by exchange with itself.", "The functionals r²SCAN, HSE06 and DD-RSH-CAM agree that this defect can turn positive (a donor level), and that it is stable at a charge of +2, +1 and 0. A level counts here however deep it is, and needn't dope the crystal. Further charges may be stable in each. Of the levels that can be compared, (+2/+1) differs most: r²SCAN, HSE06 and DD-RSH-CAM make it shallow by the same hydrogen-like model, and differ by 1% of the gap. These results aren't independent: each hybrid starts from r²SCAN's structures and spins and tries no other charge, and r²SCAN takes HSE06's band edges."]}, "run_times": {"this_property": ["Our DFT code, r²SCAN single point (16 atoms, 48 k-points): 7 s on 4 vCPUs (AMD EPYC).", "Our DFT code, HSE06 single point with band energies (16 atoms, 81 k-points, bands at 10 k-points): 2.4 min on 16 vCPUs (AMD EPYC).", "Our DFT code, r²SCAN single point with band energies (16 atoms, 96 k-points, bands at 4 k-points): 10 s on 4 vCPUs (AMD EPYC).", "Our DFT code, r²SCAN DFPT Γ-point phonons, permittivity and Born charges with their ground state (16 atoms, 80 k-points, further k-points of its own for the field's response): 58 s on 16 vCPUs (Intel Xeon).", "pydefect, finite-size charge corrections, 29 runs: 2 to 3 s each on 4 vCPUs, summing to 64 s.", "Its runs, timed or not, include those on the perfect crystal, and the semilocal search for the defect's structures."]}}